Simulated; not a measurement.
{"material": "amorphous SiO₂/largely crystalline HfO₂ with an oxide layer of Ga", "family": "dipole layers between amorphous silica and largely crystalline hafnia", "design": {"dopant": "Ga", "codopant": null, "share": 50}, "added_cations_1e14_per_cm2": {"Ga": 7.26}, "method": "Learned potentials made this structure. NEP89 quenched the two films, and PET-MAD relaxed them, and then, with every mass set to 25 u, melted the middle of the stack at 5000 K, held it at 3200 K for 4.5 ps, cooled it to 1400 K in 9 ps and then to 100 K, and relaxed it. r²SCAN at 500 eV (PAW, Γ point, dipole correction) then relaxed it for up to 12 steps, towards 0.12 eV/Å. Atoms tagged 0 stayed where the potentials put them, and those tagged 2 moved as one body. The undoped stacks' and crystalline oxides' values were calculated beforehand in the DFT code, with the same PAW files. A threshold shift is the vacuum step of a blank, which is the same stack with a layer of HfO₂, less this stack's.", "check_against_measurements": "This method missed its check: for six elements, differences between mean shifts were 0.32 V off, where 0.25 was allowed and predicting no change gives 0.44. That supports a large change's direction, and not its size. The other quantities are unchecked. No measured shift was compared for Ga.", "limits": "There is no silicon channel, gate metal or fixed charge, and the layer was put at the interface by hand. The potentials have no explicit long-range electrostatics. PET-MAD's energies favour large dipoles more than r²SCAN's do, so it probably exaggerates differences between layers. The slab's free faces can set its gap. The melt's height is fixed by an assumed volume for each oxide, which the added thickness mostly repeats.", "note": "This is one small glass. Its step scatters from glass to glass by 0.6 to 1.2 V, depending on the layer, so only the mean of many is a prediction. A state's shares are as the DFT code divides it among the atoms, and another division would give other shares.", "zero_of_the_shifts": "The blank only adds HfO₂ to HfO₂, which should shift nothing, yet its vacuum step lies 0.26 ± 0.05 V from that of the stack with no layer, for an unknown cause. So the zero of these shifts is unsure by about that much, and those from the blank were mostly more negative than the measured ones.", "threshold_shift_of_all_cells_V": {"mean": 0.137, "standard_error": 0.067, "cells": 128, "mean_from_the_stack_with_no_layer": 0.402}, "r2SCAN": {"vacuum_step_hafnia_less_silica_eV": -1.326, "slab_gap_eV": 3.852, "highest_filled_state_shares": {"O": 0.94, "Si": 0.0, "Hf": 0.03, "Ga": 0.02}, "lowest_empty_state_shares": {"O": 0.54, "Si": 0.02, "Hf": 0.13, "Ga": 0.31}, "threshold_shift_V": -0.301, "largest_force_left_eV_per_angstrom": 0.092, "dopants": {"Ga": {"effective_coordination_number": 3.93, "oxygen_bond_angstrom": 1.861, "share_of_its_oxygens_on_Si": 0.39, "share_of_its_oxygens_on_Hf": 0.64}}, "Si_O_Si_bridges": 41, "oxygens_on_one_Si": 14, "O_O_bonds": 0}, "structure_from_the_learned_potentials": {"cell_angstrom": [10.5, 10.5, 29.0], "elements": "O O O Si O Si Si Si O O O O O O Si O Si Si O O O O O O Si O Si O O Si Si Si O Si O O O Si Si O O O O O O O O Si O O O Si O Si O O O O O O Si O Si O Si O Si O Si O Si O O O O O O O Hf O O O O O O Hf Hf Hf O Hf O Hf O O Hf O O O O O O O O O O Hf O O Hf O O O O Hf O Hf Hf O O O O Hf O Hf O O Hf O O O Hf Hf O O Hf Hf Hf Hf O Hf Hf O O Hf O O Ga O Ga Ga O O Ga O O Ga O Ga O O O Ga Ga O", "tags": "10100011111111100111100011000101010111110011101110101110000000100111000011211211212212221111122212121121122211221111222221211221111121222221222111111111111111111111", "positions_angstrom": [[6.713, 7.311, 11.405], [4.009, 0.845, 5.944], [10.481, 4.243, 12.326], [4.506, 9.771, 6.059], [3.148, 3.468, 6.411], [2.521, 4.906, 7.008], [3.449, 4.852, 9.961], [8.327, 3.078, 9.12], [4.318, 8.357, 11.246], [8.76, 3.162, 10.67], [7.636, 4.188, 12.613], [7.636, 1.749, 13.935], [0.652, 8.116, 13.528], [9.076, 8.44, 12.278], [1.962, 9.266, 16.508], [4.399, 2.02, 8.304], [7.486, 9.611, 6.25], [5.378, 2.587, 9.532], [2.322, 8.791, 18.045], [4.294, 3.526, 10.254], [5.24, 10.421, 12.611], [7.993, 0.663, 6.109], [10.472, 0.589, 6.494], [8.596, 8.468, 5.836], [4.641, 9.941, 11.165], [8.364, 9.694, 14.721], [9.773, 7.464, 6.392], [3.448, 8.718, 5.348], [9.188, 4.302, 8.521], [1.529, 3.84, 11.938], [3.411, 1.947, 7.006], [8.311, 7.478, 11.169], [0.634, 7.739, 5.502], [8.965, 4.425, 11.72], [2.069, 1.305, 7.665], [6.081, 2.768, 17.74], [0.569, 8.197, 10.6], [8.48, 0.817, 14.985], [0.235, 8.755, 12.109], [6.056, 1.884, 10.865], [2.666, 6.396, 6.3], [0.243, 10.16, 8.889], [8.64, 8.369, 9.839], [1.968, 4.687, 10.6], [2.669, 4.165, 13.021], [9.349, 5.873, 6.319], [5.706, 9.959, 9.924], [2.106, 0.794, 12.009], [3.236, 0.244, 10.948], [8.902, 1.745, 8.387], [6.724, 3.245, 8.835], [9.834, 4.478, 7.033], [4.387, 5.92, 10.732], [4.55, 0.908, 13.707], [8.921, 5.967, 11.149], [1.863, 9.152, 7.188], [10.144, 7.732, 7.969], [6.03, 9.548, 5.477], [9.42, 3.087, 6.228], [0.948, 4.583, 7.182], [9.185, 1.55, 6.787], [3.348, 5.159, 8.365], [5.287, 7.219, 10.606], [7.209, 9.273, 7.813], [2.166, 7.961, 6.074], [5.194, 2.446, 13.628], [10.165, 8.658, 9.293], [2.942, 0.926, 13.44], [1.078, 0.036, 7.549], [4.611, 9.432, 7.657], [5.838, 8.989, 8.611], [5.655, 7.423, 9.0], [3.604, 2.371, 18.188], [5.689, 7.465, 15.845], [1.644, 4.298, 23.6], [8.371, 7.848, 19.595], [8.219, 4.32, 19.734], [4.083, 0.789, 23.65], [9.513, 7.874, 17.76], [5.695, 4.242, 19.954], [1.679, 2.551, 21.643], [10.209, 9.758, 18.358], [1.643, 0.798, 23.596], [6.895, 7.792, 23.601], [7.397, 0.912, 16.248], [5.52, 4.292, 22.127], [0.272, 4.295, 22.124], [8.188, 6.041, 23.224], [0.544, 4.356, 19.878], [2.005, 2.488, 19.519], [5.674, 0.894, 19.992], [9.709, 4.234, 18.257], [0.699, 2.493, 17.957], [4.085, 4.291, 23.651], [5.52, 0.79, 22.128], [9.333, 0.794, 23.652], [5.395, 9.917, 17.876], [1.681, 9.543, 21.642], [0.458, 8.589, 16.219], [9.336, 4.293, 23.65], [2.577, 5.831, 15.363], [7.148, 4.304, 15.423], [9.652, 2.546, 21.834], [1.962, 0.368, 16.435], [7.702, 8.886, 17.461], [8.187, 9.541, 23.226], [9.657, 9.546, 21.837], [4.404, 2.541, 21.837], [6.946, 9.374, 19.449], [3.458, 6.104, 17.944], [6.93, 6.044, 21.641], [9.655, 6.043, 21.831], [0.751, 7.697, 19.961], [4.556, 4.245, 18.194], [5.803, 7.749, 19.993], [7.248, 6.05, 16.22], [8.185, 2.543, 23.227], [4.405, 9.54, 21.834], [6.931, 9.537, 21.643], [6.895, 4.295, 23.597], [1.645, 7.792, 23.594], [6.205, 2.621, 15.647], [1.681, 6.04, 21.638], [6.281, 9.535, 16.146], [3.022, 4.297, 19.62], [4.405, 6.041, 21.834], [0.269, 0.796, 22.127], [8.066, 0.597, 19.644], [2.856, 0.532, 19.652], [8.722, 2.468, 18.147], [7.125, 2.536, 19.492], [1.387, 9.615, 19.557], [9.337, 7.791, 23.647], [0.443, 0.978, 20.051], [0.272, 7.792, 22.122], [5.523, 7.79, 22.127], [2.936, 6.04, 23.223], [2.935, 2.542, 23.226], [4.085, 7.79, 23.651], [7.13, 6.091, 19.552], [2.936, 9.539, 23.225], [6.929, 2.541, 21.644], [6.892, 0.792, 23.597], [1.888, 5.986, 19.396], [0.658, 6.034, 17.8], [4.529, 3.848, 15.954], [3.195, 4.12, 14.723], [9.968, 1.245, 15.325], [3.77, 7.005, 16.309], [9.61, 0.968, 18.719], [1.736, 3.378, 15.586], [3.182, 8.605, 15.684], [4.389, 0.769, 18.669], [1.543, 2.238, 11.597], [9.861, 4.428, 16.258], [6.741, 2.601, 12.43], [6.073, 5.679, 17.829], [9.789, 8.445, 14.705], [8.861, 7.221, 15.739], [5.072, 0.486, 15.192], [8.51, 6.018, 17.914], [0.951, 1.856, 16.177], [1.002, 5.108, 16.053], [0.83, 10.285, 12.119]]}, "structure_after_r2SCAN": {"cell_angstrom": [10.5, 10.5, 29.0], "elements": "O O O Si O Si Si Si O O O O O O Si O Si Si O O O O O O Si O Si O O Si Si Si O Si O O O Si Si O O O O O O O O Si O O O Si O Si O O O O O O Si O Si O Si O Si O Si O Si O O O O O O O Hf O O O O O O Hf Hf Hf O Hf O Hf O O Hf O O O O O O O O O O Hf O O Hf O O O O Hf O Hf Hf O O O O Hf O Hf O O Hf O O O Hf Hf O O Hf Hf Hf Hf O Hf Hf O O Hf O O Ga O Ga Ga O O Ga O O Ga O Ga O O O Ga Ga O", "tags": "10100011111111100111100011000101010111110011101110101110000000100111000011211211212212221111122212121121122211221111222221211221111121222221222111111111111111111111", "positions_angstrom": [[6.64, 7.31, 11.397], [4.009, 0.845, 5.944], [10.414, 4.239, 12.288], [4.506, 9.771, 6.059], [3.148, 3.468, 6.411], [2.521, 4.906, 7.008], [3.414, 4.822, 9.953], [8.313, 3.078, 9.102], [4.219, 8.336, 11.175], [8.724, 3.137, 10.651], [7.57, 4.133, 12.6], [7.452, 1.62, 13.864], [0.552, 8.03, 13.494], [9.002, 8.382, 12.26], [1.709, 9.113, 16.395], [4.399, 2.02, 8.304], [7.486, 9.611, 6.25], [5.373, 2.589, 9.517], [2.04, 8.626, 17.935], [4.294, 3.524, 10.252], [5.091, 10.39, 12.54], [7.993, 0.663, 6.109], [10.472, 0.589, 6.494], [8.596, 8.468, 5.836], [4.521, 9.921, 11.09], [8.137, 9.54, 14.608], [9.773, 7.464, 6.392], [3.448, 8.718, 5.348], [9.188, 4.302, 8.521], [1.43, 3.782, 11.849], [3.411, 1.947, 7.006], [8.238, 7.448, 11.133], [0.634, 7.739, 5.502], [8.888, 4.392, 11.703], [2.069, 1.305, 7.665], [5.791, 2.604, 17.647], [0.527, 8.151, 10.584], [8.252, 0.65, 14.906], [0.167, 8.696, 12.089], [6.034, 1.86, 10.832], [2.666, 6.396, 6.3], [0.243, 10.16, 8.889], [8.608, 8.362, 9.827], [1.911, 4.62, 10.523], [2.586, 4.046, 12.92], [9.349, 5.873, 6.319], [5.653, 9.955, 9.914], [1.966, 0.756, 11.909], [3.106, 0.204, 10.857], [8.902, 1.745, 8.387], [6.713, 3.251, 8.812], [9.834, 4.478, 7.033], [4.319, 5.913, 10.726], [4.38, 0.871, 13.618], [8.82, 5.93, 11.117], [1.863, 9.152, 7.188], [10.144, 7.732, 7.969], [6.03, 9.548, 5.477], [9.42, 3.087, 6.228], [0.948, 4.583, 7.182], [9.185, 1.55, 6.787], [3.348, 5.159, 8.365], [5.224, 7.205, 10.583], [7.209, 9.273, 7.813], [2.166, 7.961, 6.074], [5.036, 2.394, 13.557], [10.141, 8.657, 9.288], [2.78, 0.904, 13.339], [1.078, 0.036, 7.549], [4.611, 9.432, 7.657], [5.838, 8.989, 8.611], [5.655, 7.423, 9.0], [3.304, 2.23, 18.069], [5.419, 7.32, 15.72], [1.307, 4.141, 23.459], [8.057, 7.698, 19.467], [7.911, 4.164, 19.579], [3.746, 0.632, 23.509], [9.239, 7.71, 17.627], [5.382, 4.087, 19.83], [1.342, 2.394, 21.502], [9.904, 9.597, 18.215], [1.306, 0.641, 23.455], [6.559, 7.635, 23.46], [7.153, 0.736, 16.153], [5.184, 4.135, 21.986], [-0.064, 4.137, 21.983], [7.852, 5.884, 23.083], [0.22, 4.219, 19.744], [1.699, 2.344, 19.387], [5.342, 0.747, 19.861], [9.415, 4.074, 18.11], [0.433, 2.39, 17.813], [3.749, 4.134, 23.51], [5.184, 0.633, 21.987], [8.997, 0.636, 23.511], [5.099, 9.775, 17.739], [1.344, 9.385, 21.501], [0.213, 8.428, 16.114], [9.0, 4.136, 23.509], [2.308, 5.692, 15.268], [6.893, 4.161, 15.337], [9.315, 2.388, 21.693], [1.72, 0.216, 16.341], [7.394, 8.701, 17.325], [7.85, 9.383, 23.085], [9.32, 9.389, 21.696], [4.067, 2.383, 21.696], [6.629, 9.206, 19.311], [3.18, 5.965, 17.835], [6.594, 5.886, 21.5], [9.318, 5.886, 21.69], [0.414, 7.544, 19.802], [4.255, 4.105, 18.085], [5.482, 7.591, 19.854], [6.981, 5.916, 16.093], [7.849, 2.386, 23.086], [4.069, 9.382, 21.693], [6.595, 9.38, 21.502], [6.558, 4.138, 23.456], [1.308, 7.634, 23.453], [5.973, 2.478, 15.59], [1.345, 5.882, 21.497], [5.994, 9.378, 16.026], [2.699, 4.15, 19.487], [4.069, 5.883, 21.693], [-0.067, 0.639, 21.986], [7.743, 0.427, 19.511], [2.533, 0.388, 19.505], [8.437, 2.301, 18.03], [6.829, 2.377, 19.376], [1.077, 9.468, 19.418], [9.0, 7.634, 23.506], [0.11, 0.83, 19.899], [-0.064, 7.635, 21.981], [5.187, 7.633, 21.986], [2.6, 5.883, 23.082], [2.599, 2.385, 23.084], [3.749, 7.633, 23.51], [6.833, 5.942, 19.414], [2.6, 9.382, 23.084], [6.592, 2.384, 21.503], [6.556, 0.634, 23.456], [1.571, 5.837, 19.264], [0.377, 5.859, 17.648], [4.276, 3.698, 15.885], [2.973, 4.0, 14.65], [9.734, 1.074, 15.263], [3.501, 6.865, 16.205], [9.278, 0.782, 18.57], [1.47, 3.239, 15.42], [2.948, 8.474, 15.576], [4.076, 0.621, 18.522], [1.379, 2.186, 11.477], [9.573, 4.275, 16.112], [6.647, 2.555, 12.422], [5.795, 5.514, 17.693], [9.572, 8.292, 14.579], [8.619, 7.064, 15.594], [4.831, 0.409, 15.107], [8.226, 5.874, 17.786], [0.728, 1.713, 16.063], [0.717, 4.952, 15.911], [0.707, 10.239, 12.082]]}, "run_times": ["melt and quench of 2 cells with the learned potential PET-MAD, 64 runs (164 atoms): 2,658 to 6,344 s each on 4 vCPUs (AMD EPYC, Intel Xeon).", "r²SCAN relaxation, 128 runs (164 atoms): 89 to 1,094 s each on 16 vCPUs (AMD EPYC, Intel Xeon).", "HSE06 single point, 4 runs (164 atoms): 358 to 728 s each on 16 vCPUs (AMD EPYC, Intel Xeon)."]}